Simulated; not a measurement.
{"formula": "Li2O2", "space_group": "C2/m", "property": "Seebeck coefficient against doping and temperature", "of": {"carriers": "electrons"}, "method": {"name": "Boltzmann equation at a constant relaxation time, on r²SCAN's bands with spin–orbit coupling", "program": "The DFT code and BoltzTraP2 26.3.1", "known_error": "In our only tests with gaps over 1 eV in r²SCAN, on three oxides and TiCoSb, whose gaps reach 2.2 eV, it fell short of all 14 measured coefficients, typically by a third."}, "notes": ["BoltzTraP2 interpolated the bands from 683 k-points that symmetry leaves distinct, and misses further points near the edges by about 1 meV.", "Each mass is that of one parabolic band with as many electrons and the same conductivity or Seebeck coefficient.", "The values without an axis are for grains of all orientations side by side. In so low a symmetry the axes are the conductivity's principal ones, which are found anew at each doping and temperature.", "While one sign of carrier conducts, the coefficient depends on how the relaxation time changes with energy, and not on its length. The second set of values has scattering in proportion to the density of states, which in doped crystals missed measurements by more, nearly always falling short, and sometimes had the wrong sign.", "The highest power factor is sought among the dopings of 10¹⁷ to 10²¹ per cm³ that give the coefficient the carriers' own sign, and leave the Fermi level within 0.5 eV of the gap.", "Doping only moves the Fermi level in the static crystal's bands, which is crude at 10²¹ per cm³. Phonon drag and polarons are left out, and whether the crystal can be so doped or so heated isn't calculated.", "The remaining notes are on the crystal's structure and ground state.", "The gap in r²SCAN is typically 20 to 30% too narrow, by our tests."], "caution": "The crystal's structure or ground state is in some doubt; see the notes after the results.", "structure": {"cell": {"a": 5.631, "b": 3.473, "c": 3.885, "beta": 112.48}, "sites": [["Li", "4i", 0.2167, 0, 0.2509], ["O", "4i", 0.1133, 0, 0.6837]], "relaxed_in": "r²SCAN", "starting_structure": "a calculated one from the Alexandria database"}, "values": {"net_doping_per_cm3": [1e+18, 1e+19, 1e+20, 1e+21], "seebeck_coefficient_microvolt_per_K": {"300 K": [-576, -379, -189, -52], "600 K": [-660, -462, -267, -98], "900 K": [-711, -513, -316, -136]}, "seebeck_coefficient_with_scattering_by_density_of_states_microvolt_per_K": {"300 K": [-534, -338, -154, -32], "600 K": [-619, -421, -228, -65], "900 K": [-666, -468, -272, -93]}, "seebeck_coefficient_by_axis_microvolt_per_K": {"best conducting": {"300 K": [-574, -377, -187, -51], "600 K": [-658, -460, -265, -97], "900 K": [-709, -510, -314, -135]}, "second": {"300 K": [-589, -391, -200, -59], "600 K": [-676, -478, -282, -109], "900 K": [-727, -529, -332, -150]}, "third": {"300 K": [-584, -386, -195, -52], "600 K": [-665, -467, -271, -95], "900 K": [-709, -511, -314, -127]}}, "conductivity_over_relaxation_time_1e18_per_ohm_m_s": {"300 K": [0.026, 0.26, 2.6, 24], "600 K": [0.025, 0.25, 2.5, 24], "900 K": [0.024, 0.24, 2.4, 23]}, "conductivity_over_relaxation_time_by_axis_1e18_per_ohm_m_s": {"best conducting": {"300 K": [0.064, 0.64, 6.3, 57], "600 K": [0.061, 0.61, 6.0, 56], "900 K": [0.058, 0.58, 5.7, 54]}, "second": {"300 K": [0.0074, 0.075, 0.77, 8.8], "600 K": [0.0081, 0.081, 0.82, 8.8], "900 K": [0.0084, 0.084, 0.85, 8.8]}, "third": {"300 K": [0.0067, 0.067, 0.68, 7.0], "600 K": [0.0069, 0.069, 0.69, 6.7], "900 K": [0.0067, 0.067, 0.67, 6.3]}}, "fermi_level_above_the_conduction_band_bottom_eV": {"300 K": [-0.11, -0.05, 0.02, 0.19], "600 K": [-0.27, -0.15, -0.02, 0.18], "900 K": [-0.46, -0.28, -0.09, 0.16]}, "conductivity_mass_in_electron_masses": {"300 K": [1.1, 1.1, 1.1, 1.2], "600 K": [1.1, 1.1, 1.1, 1.2], "900 K": [1.2, 1.2, 1.2, 1.2]}, "seebeck_mass_in_electron_masses": {"300 K": [1.9, 1.9, 1.9, 1.7], "600 K": [1.8, 1.8, 1.8, 1.8], "900 K": [1.8, 1.8, 1.8, 1.8]}, "highest_power_factor_over_relaxation_time_1e10_W_per_m_K2_s": {"300 K": 9.7, "600 K": 25, "900 K": 43}, "doping_at_that_power_factor_per_cm3": {"300 K": 2e+20, "600 K": 5e+20, "900 K": 9e+20}, "seebeck_coefficient_at_that_power_factor_microvolt_per_K": {"300 K": -143, "600 K": -145, "900 K": -144}, "gap_of_these_bands_eV": 3.28}, "ground_state": {"method": "r²SCAN", "program": "dft", "energy_above_hull_meV_per_atom": 22, "magnetic_order": "none"}, "notes_on_the_results": {"notes": ["The bands have a gap of 3.28 eV, against a gap of 3.28 eV without spin–orbit coupling.", "Within 0.3 eV of their bottom, the conduction bands have minima at the zone-boundary point k = (0, 0, 0.5) (one valley). Here k is in the reciprocal axes of the conventional cell. Valleys with a barrier of under 15 meV between them count as one.", "The remaining notes are on the crystal's structure and ground state.", "The crystal lies 22 meV per atom above another structure of this formula, one from the Materials Project in space group P6_3/mmc."]}, "run_times": {"this_property": ["r²SCAN+SOC single point with band energies, 2 runs (4 atoms, 245 k-points): 5 s (bands at 301 k-points) and 6 s (bands at 300 k-points) on 16 vCPUs (AMD EPYC).", "r²SCAN+SOC single point with band energies (4 atoms, 245 k-points, bands at 122 k-points): 9 s on 4 vCPUs (AMD EPYC).", "BoltzTraP2, band interpolation and Boltzmann transport (4 atoms, 3 bands, 683 irreducible k-points): 20 s on 4 vCPUs (AMD EPYC).", "BoltzTraP2, band interpolation and search for valleys (4 atoms, 3 bands, 683 irreducible k-points): 26 s on 4 vCPUs (AMD EPYC).", "Together these used 6.6 vCPU-minutes."]}}